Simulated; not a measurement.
{"formula": "Ca3Cu7Ag2", "space_group": "R-3m", "property": "relaxed structure and formation energy", "method": {"name": "r²SCAN", "program": "dft", "known_error": "On alloys and other crystals with few anions or none in our tests, it missed measured formation enthalpies by 0.05 eV per atom and volumes by 1.5% on average. Its competing phases and elements may have used any of our builds. Put on one zero, their energies agreed within 0.13 meV per atom in nine of ten, but about one magnetic run in fifty ended in another state."}, "notes": ["A learned potential took the relaxation's first steps, and DFT finished it. No distortion of lower symmetry was looked for, except any that an order of spins or orbitals brings, so the crystal may be unstable against one.", "The hull is built from a list of measured and predicted phases of these elements, in the same method. Most of those were relaxed by a learned potential and then loosely by DFT, which in a few left the potential's cell as it was.", "In our tests the cohesive energies of 22 transition metals missed by 0.4 eV per atom on average, and a compound carries its elements' errors in proportion.", "The states at the Fermi level are averaged over about 0.1 eV.", "A label such as Ca1 counts that element's sites, in the structure's order.", "The formation energy is relative to fcc Ca, fcc Cu and fcc Ag.", "Our list of phases has no other structure of this formula, so none was compared."], "structure": {"cell": {"a": 5.226, "c": 25.773}, "sites": [["Ca", "3a", 0, 0, 0], ["Ca", "6c", 0, 0, 0.1411], ["Cu", "3b", 0, 0, 0.5], ["Cu", "18h", 0.1651, 0.8349, 0.4191], ["Ag", "6c", 0, 0, 0.332]], "relaxed_in": "r²SCAN", "before_relaxation": {"source": "a calculated one from the Alexandria database", "space_group": "R-3m", "cell": {"a": 5.288, "c": 26.13}, "sites": [["Ca", "3a", 0, 0, 0], ["Ca", "6c", 0, 0, 0.1412], ["Cu", "3b", 0, 0, 0.5], ["Cu", "18h", 0.1657, 0.8343, 0.4194], ["Ag", "6c", 0, 0, 0.3322]]}}, "values": {"formation_energy_eV_per_atom": -0.102, "energy_above_hull_meV_per_atom": 67, "cohesive_energy_eV_per_atom": 3.37, "band_gap_eV": 0.0, "states_at_fermi_level_per_eV_per_atom": 0.34, "unenhanced_sommerfeld_coefficient_mJ_per_K2_per_mol_of_atoms": 0.8, "density_g_per_cm3": 6.38, "volume_Å3_per_atom": 16.93, "magnetic_order": "none", "dimensions_of_bonding": 3, "is_polar": false, "nearest_neighbours_Å": {"Cu–Cu": 2.56, "Cu–Ag": 2.66, "Ca–Cu": 2.98, "Ca–Ag": 3.02}, "neighbours": {"Ca1": "6 Ag at 3.02 Å, 12 Cu at 3.42 Å and 2 Ca at 3.64 Å", "Ca2": "12 Cu (6 at 2.98, 3 at 3.09 and 3 at 3.14 Å) and 4 Ca (3 at 3.29 and 1 at 3.64 Å)", "Cu1": "6 Cu at 2.56 Å and 6 Ca at 3.09 Å [icosahedron]", "Cu2": "5 Cu (1 at 2.56, 2 at 2.59 and 2 at 2.64 Å), 2 Ag at 2.66 and 2.70 Å and 5 Ca (2 at 2.98, 1 at 3.14 and 2 at 3.42 Å) [icosahedron]", "Ag": "6 Cu (3 at 2.66 and 3 at 2.70 Å), 3 Ca at 3.02 Å and 3 Ag at 3.02 Å"}, "lowest_mixture_of_other_formulas": [{"formula": "CaCu5", "space_group": "P6/mmm", "share_of_atoms": 0.7, "formation_energy_eV_per_atom": -0.115, "structure_is_from": "the Materials Project"}, {"formula": "CaAg", "space_group": "Cmcm", "share_of_atoms": 0.2, "formation_energy_eV_per_atom": -0.306, "structure_is_from": "the Materials Project"}, {"formula": "CaAg2", "space_group": "Imma", "share_of_atoms": 0.1, "formation_energy_eV_per_atom": -0.28, "structure_is_from": "the Materials Project"}], "energy_above_that_mixture_meV_per_atom": 67}, "notes_on_the_results": {"notes": ["No lower state came from starting with parallel spins."]}, "run_times": {"relaxation_and_ground_state": ["The learned potential PET-MAD, first guess at the structure, which DFT may not use (12 atoms): 20 s on 4 vCPUs (AMD EPYC).", "r²SCAN single point, 5 runs (12 atoms): from 20 s (49 k-points, spin-polarised) to 81 s (500 k-points) on 4 vCPUs (Intel Xeon), summing to 3.8 min.", "r²SCAN relaxation (12 atoms, 196 k-points, 5 steps): 12 s on 16 vCPUs (Intel Xeon).", "r²SCAN single point with band energies (12 atoms, 256 k-points, bands at 150 k-points): 26 s on 16 vCPUs (Intel Xeon).", "Together these used 27 vCPU-minutes."]}}